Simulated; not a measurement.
{"series": "on α-cristobalite SiO₂(101) with 4.9 single silanols per nm²: first a precursor of Si binds at O–H and loses NMe₂ as HNMe₂; and in this step the radical O takes a hydrogen from the grafted group's Me", "what_changes": "the rest of the precursor", "about": "These values are gathered from the members' own records, and the series may have further members that aren't given here. A pair of members is compared in the methods that have both. The methods disagree on it if two put it in opposite orders, each by more than any stated margin, and it's otherwise too close to tell if one is within that margin. Signs are counted likewise. A percentage is null where the mean size is within the margin. Agreement between methods doesn't show that they're right.", "quantities": [{"quantity": "the reaction energy, in eV", "methods_and_checks": [{"for": ["SiMe₂(NMe₂)₂"], "about": "Plane-wave PAW DFT on slabs in the DFT code, with no zero-point terms. A learned potential proposed the structures, r²SCAN+rVV10 converged them, and any other method is a single point on those. This sort of step hasn't been checked against measurements. Where 17 of our saddles' energies from the gas were set against experiments, mostly for small molecules on silicon and metals, r²SCAN+rVV10 was off by 0.38 eV on average (70% of their mean size), and too low in 16. On the same structures the error was 0.30 eV (55%) in rev-vdW-DF2, 0.28 eV (51%) in RPBE. RPBE has no dispersion term, so can put a state that dispersion binds, as it does a large adsorbed molecule, far too high. The methods' agreement is therefore also counted without it."}, {"for": ["SiMe₃(NMe₂)"], "about": "Plane-wave PAW DFT on slabs in the DFT code, with no zero-point terms. A learned potential proposed the structures, r²SCAN+rVV10 converged them, and any other method is a single point on those. This sort of step hasn't been checked against measurements. Where 17 of our saddles' energies from the gas were set against experiments, mostly for small molecules on silicon and metals, r²SCAN+rVV10 was off by 0.38 eV on average (70% of their mean size), and too low in 16. On the same structures the error was 0.30 eV (55%) in rev-vdW-DF2, 0.28 eV (51%) in RPBE. RPBE has no dispersion term, so can put a state that dispersion binds, as it does a large adsorbed molecule, far too high. The methods' agreement is therefore also counted without it. A value “on a cluster” is a hybrid's on the slab, corrected to the named method on a cluster that is cut from it, and so isn't independent of that hybrid's."}], "members": [{"member": "SiMe₂(NMe₂)₂", "r²SCAN+rVV10": -0.19, "HSE06-D3(BJ)": -0.01, "rev-vdW-DF2": -0.14, "RPBE": -0.17, "ωB97M-V": 0.06}, {"member": "SiMe₃(NMe₂)", "note": "Its radical was aimed by rule, with no wider search.", "r²SCAN+rVV10": -0.26, "HSE06-D3(BJ)": -0.07, "rev-vdW-DF2": -0.22, "RPBE": -0.22, "ωB97M-V": 0.0}], "agreement": {"margin": 0.03, "all methods but RPBE": {"on_each_member's_sign": {"agree": 0, "disagree": 1, "too_close_to_tell": 1}, "on_each_pair's_order": {"agree": 1, "disagree": 0}}, "all methods": {"on_each_member's_sign": {"agree": 0, "disagree": 1, "too_close_to_tell": 1}, "on_each_pair's_order": {"agree": 1, "disagree": 0}}, "HSE06-D3(BJ) against r²SCAN+rVV10": {"on_each_member's_sign": {"agree": 1, "disagree": 0, "too_close_to_tell": 1}, "on_each_pair's_order": {"agree": 1, "disagree": 0}, "mean_difference": 0.185, "mean_absolute_difference_as_percent_of_the_mean_size": 82.2, "mean_absolute_difference_in_changes_between_members_as_percent_of_their_mean_size": 14.3}, "rev-vdW-DF2 against r²SCAN+rVV10": {"on_each_member's_sign": {"agree": 2, "disagree": 0}, "on_each_pair's_order": {"agree": 1, "disagree": 0}, "mean_difference": 0.045, "mean_absolute_difference_as_percent_of_the_mean_size": 20.0, "mean_absolute_difference_in_changes_between_members_as_percent_of_their_mean_size": 14.3}, "ωB97M-V against r²SCAN+rVV10": {"on_each_member's_sign": {"agree": 0, "disagree": 1, "too_close_to_tell": 1}, "on_each_pair's_order": {"agree": 1, "disagree": 0}, "mean_difference": 0.255, "mean_absolute_difference_as_percent_of_the_mean_size": 113.3, "mean_absolute_difference_in_changes_between_members_as_percent_of_their_mean_size": 14.3}, "RPBE against r²SCAN+rVV10": {"on_each_member's_sign": {"agree": 2, "disagree": 0}, "on_each_pair's_order": {"agree": 1, "disagree": 0}, "mean_difference": 0.03, "mean_absolute_difference_as_percent_of_the_mean_size": 13.3, "mean_absolute_difference_in_changes_between_members_as_percent_of_their_mean_size": 28.6}}}]}